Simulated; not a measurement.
{"formula": "Fe2CoRh8", "space_group": "C2/m", "property": "magnetic ground state among collinear orders", "method": {"name": "r²SCAN", "program": "dft", "known_error": "On metals of V to Ni other than oxides and halides in our tests, it told rightly whether a magnet has a net moment or is an antiferromagnet in 82 of 96, made strong magnets' net moments 14% too large on average, and gave moments to 13 of 22 that have no magnetic order. Its competing phases and elements may have used any of our builds. Put on one zero, their energies agreed within 0.13 meV per atom in nine of ten, but about one magnetic run in fifty ended in another state."}, "notes": ["The moments are spins alone, and a site's is that within a sphere whose radius is about 0.4 of its atom's shortest bond.", "A label such as Rh1 counts that element's sites, in the structure's order.", "r²SCAN puts the magnetic metals Cr, Fe and Co too low in energy beside many of their compounds, so one that has been made can seem unstable, most of all where that element is among its competing phases.", "Plain r²SCAN's moments in the antiferromagnetic metals that we tested were about right where the measured ones are large, but 1 to 2 μB too high where those are about 2 μB or less. Plain r²SCAN also gives moments, small or large, to many metals that have no magnetic order."], "caution": "Some of these results are doubtful; see the notes after them.", "structure": {"cell": {"a": 13.498, "b": 3.797, "c": 5.95, "beta": 105.61}, "sites": [["Fe", "4i", 0.2733, 0, 0.3555], ["Co", "2a", 0, 0, 0], ["Rh", "4i", 0.0936, 0, 0.4565], ["Rh", "4i", 0.1805, 0, 0.9081], ["Rh", "4i", 0.3593, 0, 0.8087], ["Rh", "4i", 0.4559, 0, 0.2662]], "relaxed_in": "r²SCAN", "starting_structure": "a calculated one from the Alexandria database"}, "values": {"magnetic_order": "antiferromagnetic", "kind_of_order_is_decided_in_this_method": true, "net_moment_μB_per_formula_unit": 0.0, "site_moments_μB": {"Fe": [3.29, -3.29], "Co": [2.14, -2.14], "Rh1": [0.12, -0.12], "Rh2": [0.13, -0.13], "Rh3": [0.21, -0.21], "Rh4": [0.3, -0.3]}, "list_of_orders": [{"order": "the ground state's order (spins opposed in none of the Fe–Fe pairs at 2.74 Å, all of the Co–Fe pairs at 3.74 Å, all of the Fe–Fe pairs at 4.55 Å and all at 5.90 Å)", "energy_meV_per_magnetic_atom": -21}, {"order": "spins opposed in none of the Fe–Fe pairs at 2.74 Å, none of the Co–Fe pairs at 3.74 Å, all of the Fe–Fe pairs at 4.55 Å and all at 5.90 Å", "energy_meV_per_magnetic_atom": -13.7}, {"order": "spins opposed in all of the Fe–Fe pairs at 2.74 Å, none of the Co–Fe pairs at 3.74 Å, none of the Fe–Fe pairs at 4.55 Å and all at 5.90 Å", "energy_meV_per_magnetic_atom": -7.5}, {"order": "parallel spins", "energy_meV_per_magnetic_atom": 0}, {"order": "Co opposed to Fe (spins opposed in none of the Fe–Fe pairs at 2.74 Å, all of the Co–Fe pairs at 3.74 Å, none of the Fe–Fe pairs at 4.55 Å and none at 5.90 Å)", "energy_meV_per_magnetic_atom": 23}]}, "ground_state": {"method": "r²SCAN", "program": "dft", "energy_above_hull_meV_per_atom": 57}, "notes_on_the_results": {"notes": ["By their coarse meshes of k-points, the list's energies can be several meV off.", "Spins are parallel out to 2.75 Å, and opposed in all of the Co–Fe pairs at 3.73 Å and in none of the Co–Co pairs at 3.80 Å.", "This is the lowest state found from 15 collinear starts. The list's distances and energies, per Fe or Co atom, are from rougher runs with fewer k-points, on the structure relaxed from parallel spins. With the two compared states relaxed and with the full k-points, this state lies 25 meV per Fe or Co atom below parallel spins. The list leaves out further states, from +0.8 up."]}}